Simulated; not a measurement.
{"formula": "Sr3Mn2HfO9", "space_group": "P-3m1", "property": "band gap", "method": {"name": "HSE06, without phonons or spin–orbit coupling, but for the values that name the coupling", "program": "dft", "known_error": "In our tests on 44 magnetic insulators of 3d metals, HSE06 missed the measured gap, mostly an edge of absorption, by 0.7 eV on average, and was usually too wide."}, "notes": ["HSE06's band edges were sought on its k-mesh, at points where the ground state's bands lie at or near their edges, and where its own levels pointed to a narrower gap. So a place that symmetry doesn't fix is usually taken from those bands, and is only rough.", "Excitations within a partly filled d shell can absorb light far below this gap.", "That is with the moments along c, and is only an estimate, since a magnet's band edges may be other states in the two methods.", "Coordinates of k are in the reciprocal axes of the conventional cell.", "The remaining notes are on the crystal's structure and ground state.", "r²SCAN+U can choose the wrong magnetic order, or give one to a crystal that really has none."], "values": {"band_gap_eV": 3.17, "gap_type": "indirect", "valence_top_at": "A", "conduction_bottom_at": "Γ", "least_direct_gap_eV": 3.35, "least_direct_gap_at": "near k = (0.01, 0.07, 0.13)", "band_gap_with_spin_orbit_eV": 3.16, "sizes_of_the_largest_moments_within_atomic_spheres_μB": {"Mn": 2.56}}, "structure": {"cell": {"a": 5.503, "c": 6.776}, "sites": [["Sr", "1a", 0, 0, 0], ["Sr", "2d", "1/3", "2/3", 0.317], ["Mn", "2d", "1/3", "2/3", 0.8386], ["Hf", "1b", 0, 0, 0.5], ["O", "3e", 0.5, 0, 0], ["O", "6i", 0.1735, 0.8265, 0.677]], "relaxed_in": "r²SCAN+U (U = 1.7 eV on Mn)", "starting_structure": "a calculated one from the Alexandria database"}, "ground_state": {"method": "r²SCAN+U", "program": "dft", "energy_above_hull_meV_per_atom": 15, "band_gap_eV": 2.0, "band_gap_with_spin_orbit_eV": 1.99, "magnetic_order": "antiferromagnetic"}, "notes_on_the_results": {"notes": ["The gap with spin–orbit coupling is HSE06's, less the 0.01 eV that the coupling takes from the gap in r²SCAN+U on this structure."]}, "run_times": {"this_property": ["HSE06 single point with band energies (15 atoms, 36 k-points, bands at 4 k-points, spin-polarised): 51 s on 16 vCPUs (AMD EPYC)."]}}